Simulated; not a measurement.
{"formula": "KRuBr6", "space_group": "F-43m", "property": "refractive index and optical absorption", "method": {"name": "r²SCAN+rVV10 by independent particles, moved to HSE06's gap, without excitons, local fields, phonons or spin–orbit coupling", "program": "dft", "known_error": "Our tests don't cover a spectrum that fails its checks."}, "notes": ["The remaining notes are on the crystal's structure and ground state.", "Without a U, the gap in r²SCAN+rVV10 of a compound with moments on an open d shell can be several times too narrow.", "r²SCAN+rVV10 can choose the wrong magnetic order, or give one to a crystal that really has none."], "caution": "Some of these results are doubtful; see the notes after them.", "structure": {"cell": {"a": 10.148}, "sites": [["K", "4a", 0, 0, 0], ["Ru", "4c", 0.25, 0.25, 0.25], ["Br", "24g", 0.007, 0.25, 0.25]], "relaxed_in": "r²SCAN+rVV10", "starting_structure": "a calculated one, made by putting other elements into a structure from the Materials Project or the Crystallography Open Database and relaxing it with the learned potential PET-OMat"}, "values": {"refractive_index_at_589_nm": null, "onset_of_direct_absorption_at_1_per_μm_eV": null}, "ground_state": {"method": "r²SCAN+rVV10", "program": "dft", "energy_above_hull_meV_per_atom": 49, "magnetic_order": "antiferromagnetic"}, "notes_on_the_results": {"notes": ["The unshifted direct gap is under 0.15 eV. The dipoles grow as one over that gap, and a shift doesn't shrink them, so the absorption near the edge can be far too high. So none of the figures in these notes is given as a value.", "Optical spectrum by independent particles, in the DFT code with r²SCAN+rVV10, without excitons, local fields, phonons or spin–orbit coupling. Every transition is moved up by 0.65 eV, which makes the least direct gap 0.70 eV, as in HSE06. That is also its band gap.", "The transition across r²SCAN+rVV10's least direct gap is forbidden or nearly so: its Kane energy 2|p|²/m is under 0.01 eV. The first one at that point whose mean Kane energy is 1 eV or more lies 2.82 eV higher.", "Averaged over polarisations, absorption reaches 1 per μm (10⁴ cm⁻¹) at 0.80 eV, which is 0.09 eV above the band gap of 0.70 eV, and 10 per μm at 1.37 eV. At 589 nm (2.10 eV) it is 37 per μm.", "Some polarisation reaches 1 per μm at 0.73 eV, and at 1.24 eV all of them do, a spread of 0.51 eV.", "Up to 8 eV, the mean ε₂, smoothed by 0.1 eV, has 5 peaks, of which the lowest in energy and the most prominent are 15 at 1.7 eV, 4.1 at 3.2 eV, 5.4 at 3.8 eV and 4.0 at 5.1 eV.", "With the ions held, the mean permittivity is 7.56 in the static limit, for a long-wave index of 2.75 and a birefringence of 0.102. At 589 nm the mean refractive index is 1.34, with a birefringence of 0.081. That photon's energy lies above the direct gap, so the index there is the real part of a complex one, and can change fast with the wavelength. The mean index rises by 0.0472 from 656 to 486 nm, for an Abbe number of 6.6, which doesn't count, since the crystal absorbs at or near those wavelengths.", "Sunlight (AM1.5G) offers 60.5 mA/cm² above the band gap of 0.70 eV, of which a film 500 nm thick on a mirror, with no reflection at its front, absorbs 53.0. With only the radiative loss of a perfect absorber with that gap, the film's efficiency would be 20.7%.", "The shift exceeds the gap that it corrects, so the strength of the absorption near the edge is uncertain. In a magnet one shift for all transitions is crude, and those within an ion's own shell, which colour many such crystals, are missing. Its magnetic order, with its orbitals, has less symmetry than the given structure, and so adds to any difference between polarisations. Domains, or warmth, would average that part out.", "The order of its spins splits polarisations that the given structure makes alike, so the spread of the onsets is unsure, and the birefringence may owe something to that order.", "The remaining notes are on the crystal's structure and ground state.", "The ground state leaves out spin–orbit coupling, which is strong on Ru, and can change or remove the moments, and with them the order and any gap."]}, "run_times": {"this_property": ["HSE06 single point with band energies, 4 runs (16 atoms, 18 k-points, spin-polarised): from 55 s (bands at 5 k-points) to 2.1 min (bands at 9 k-points) on 16 vCPUs (Intel Xeon), summing to 5.7 min.", "HSE06 single point with band energies (16 atoms, 18 k-points, bands at 6 k-points, spin-polarised): 83 s on 32 vCPUs (Intel Xeon).", "PBEsol+U single point, 6 runs (16 atoms, 4 k-points, spin-polarised): 7 to 14 s each on 4 vCPUs, summing to 62 s.", "PBEsol+U search for the lowest filling of the orbitals (16 atoms, 4 k-points, spin-polarised, light settings): 3.5 min on 4 vCPUs (AMD EPYC).", "r²SCAN+rVV10 single point with independent-particle optics (16 atoms, 245 k-points, 167 bands, k·p interpolation between the k-points, spin-polarised): 2.8 min on 16 vCPUs (Intel Xeon).", "r²SCAN+rVV10 single point with independent-particle optics (16 atoms, 245 k-points, 1 k-point for the optics, 32 empty bands, spin-polarised): 2.2 min on 16 vCPUs (Intel Xeon).", "Together these used 3.9 vCPU-hours."]}}